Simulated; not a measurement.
{"formula": "BaPdIn2Ge", "space_group": "I4mm", "property": "orbital make-up of the electronic states", "method": {"name": "r²SCAN, with Löwdin's projections of the states", "program": "our DFT code", "known_error": "In our tests on 61 crystals, our DFT code and VASP agreed within 0.05 eV on a centre and 1 point on a share nine times in ten, but another choice of orbitals often changes a share by 10 to 60% of itself, and typically moves a centre by 0.1 eV, or by 0.3 for an early metal's d and 0.7 for a metal's p."}, "notes": ["Our DFT code projects the states on free atoms' orbitals, made orthogonal by Löwdin's method, and our own script averages over energy, so counts and shares are approximate.", "A shell's centre is the mean energy of the middle 80% of its filled states, over all its element's atoms, and its marks are the means around their 10% and 90% points. Its count includes its share of the bonds, so a formally empty shell has one too.", "Energies are from the Fermi level, and states are counted down to −12 eV, or −17 for Ba 5p, In 5s, In 5p, Ge 4s and Ge 4p. A shell may have gaps between its marks, so its centre is a mean and needn't be a level. Weight in a distant band can pull a mark far out, and the centre too.", "Densities of states are of both spins, and are converged to about 5%, except beside narrow peaks and in dips. Those at the Fermi level are averaged over about 0.1 eV, so beside a steep edge they take in its tail.", "The rest of the states lies in shells that aren't named, such as most elements' outer s, or in no orbital, as between the atoms. Most metals' empty p shells aren't projected on, so their neighbours' counts and shares take in part of that weight.", "The empty d shell of Ba is projected on for the shares, and not for the counts.", "The d shell of Ba is wide enough to take in part of the neighbours' states, so its weight at the Fermi level can be too high.", "These states are calculated without spin–orbit coupling, which would split Ba 5p and In 5p."], "values": {"filled_shells": {"Ba 5p": {"electrons_per_atom": 5.9, "centre_eV": -13.59, "lower_mark_eV": -13.7, "upper_mark_eV": -12.7}, "Pd 4d": {"electrons_per_atom": 9.4, "centre_eV": -3.07, "lower_mark_eV": -4.1, "upper_mark_eV": -1.9}, "In 5s": {"electrons_per_atom": 1.2, "centre_eV": -5.35, "lower_mark_eV": -8.5, "upper_mark_eV": -1.3}, "In 5p": {"electrons_per_atom": 2.1, "centre_eV": -3.11, "lower_mark_eV": -8.7, "upper_mark_eV": -0.6}, "Ge 4s": {"electrons_per_atom": 1.5, "centre_eV": -8.16, "lower_mark_eV": -9.7, "upper_mark_eV": -3.8}, "Ge 4p": {"electrons_per_atom": 3.1, "centre_eV": -2.43, "lower_mark_eV": -6.3, "upper_mark_eV": -0.6}}, "states_at_the_fermi_level_per_eV_per_atom": 0.39, "mean_states_per_eV_per_atom_in_ranges_from_the_fermi_level": {"−1.5 to 0 eV": 0.47, "−0.3 to 0 eV": 0.4, "0 to 0.3 eV": 0.4, "0 to 1.5 eV": 0.32}, "shares_at_the_fermi_level_percent": {"In 5p": 31, "Ge 4p": 22, "Ba 5d": 19, "Pd 4d": 11, "In 5s": 10, "Ge 4s": 1, "the rest": 6}, "states_at_the_fermi_level_per_eV_per_atom_of_its_element": {"Ba 5d": 0.37, "Pd 4d": 0.21, "In 5s": 0.1, "In 5p": 0.3, "Ge 4s": 0.022, "Ge 4p": 0.43}}, "structure": {"cell": {"a": 4.631, "c": 11.662}, "sites": [["Ba", "2a", 0, 0, 0], ["Pd", "2a", 0, 0, 0.373], ["In", "4b", 0, 0.5, 0.2487], ["Ge", "2a", 0, 0, 0.5907]], "relaxed_in": "r²SCAN", "starting_structure": "a calculated one from the Open Quantum Materials Database"}, "ground_state": {"method": "r²SCAN", "program": "our DFT code", "energy_above_hull_meV_per_atom": 0, "magnetic_order": "none"}, "notes_on_the_results": {"notes": ["Within 1.5 eV of the Fermi level the density of states, per eV and atom and averaged over about 0.1 eV, is highest (0.73) at −1.10 eV. Within 1.5 eV of the Fermi level it is lowest (0.19) at +1.35 eV."]}, "run_times": {"this_property": ["Our DFT code, r²SCAN single point with density of states, 2 runs (5 atoms, 8×8×8 k-mesh, 15×15×15 k-mesh for the density of states): 55 to 98 s each on 4 vCPUs (AMD EPYC).", "Of these, the runs added for the analysis of the shells (methods run: r²SCAN) used 6.5 vCPU-minutes.", "Of these, the runs added for the analysis of the Fermi level (methods run: r²SCAN) used 3.7 vCPU-minutes.", "A calculation may also rest on runs that weren't added for it."]}}